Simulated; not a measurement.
{"formula": "Sc4Co7Ge6", "space_group": "Im-3m", "property": "Bader charges", "method": {"name": "r²SCAN, with Bader's analysis of the density", "program": "our DFT code", "known_error": "In our tests on over 100 crystals, our DFT code's and VASP's mean charges of an element differed by 0.01 e in the median, and by about 0.3 e at most, in perchlorates, where our DFT code's match a calculation with all the electrons."}, "notes": ["Sites are numbered by element in the order of the structure's list, and are given only where an element's atoms differ by 0.05 e or more.", "A Bader charge is not an oxidation state: in a salt it's usually smaller, and in an alloy it also counts how the atoms share the space.", "Our own script averages the atoms' charges, and gives any maximum of the density on a bond between two like atoms of a non-metal or metalloid to those atoms.", "Electrons between the atoms, as in an electride, count as an atom's unless the density has a maximum there.", "The remaining notes are on the crystal's structure and ground state.", "r²SCAN can give a metal moments that are too large, or that the real one lacks, and can choose the wrong order."], "caution": "The crystal's structure or ground state is in some doubt; see the notes after the results.", "structure": {"cell": {"a": 7.806}, "sites": [["Sc", "8c", 0.25, 0.25, 0.25], ["Co", "2a", 0, 0, 0], ["Co", "12d", 0.25, 0, 0.5], ["Ge", "12e", 0.3155, 0, 0]], "relaxed_in": "r²SCAN", "starting_structure": "a calculated one from the Materials Project"}, "values": {"mean_charges_e": {"Sc": 1.59, "Co": -0.41, "Ge": -0.58}, "charges_of_unlike_sites_e": {"Co1": -0.27, "Co2": -0.43}, "mean_basin_volumes_Å3": {"Sc": 10.1, "Co": 13.5, "Ge": 17.2}}, "ground_state": {"method": "r²SCAN", "program": "our DFT code", "energy_above_hull_meV_per_atom": 0, "magnetic_order": "antiferromagnetic"}, "notes_on_the_results": {"notes": ["The remaining notes are on the crystal's structure and ground state.", "A non-collinear magnetic order, of which none was calculated, is likely to be lower.", "In its magnetic order, a distortion strains the crystal by up to 0.2%, which is averaged out in the structure that is given."]}, "run_times": {"this_property": ["Our DFT code, r²SCAN single point with Bader charges (34 atoms, 256 k-points, spin-polarised): 2.0 min on 16 vCPUs (AMD EPYC)."]}}